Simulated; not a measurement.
{"material": "Fm-3m Ir(111) on P2₁/c MoO₂(010)", "family": "joints between two conductors", "design": {"substrate": "MoO2", "film": "Ir", "fit": 1}, "method": "One abrupt interface between two stoichiometric slabs in vacuum, at 0 K, with the film strained to the substrate. Indices are on the axes of each space group's standard setting. Each crystal was relaxed beforehand in r²SCAN+rVV10 in VASP. The learned potential PET-MAD ranked its faces and endings, and with D3 chose the arrangement, and but for magnetic metals and some other magnets set the film's thinning and inner displacements and each slab's far face, which DFT holds as they are. r²SCAN+rVV10 in our DFT code (PAW, 480 eV, dipole correction) relaxed up to 6 Å on each side of the interface, and the same atoms of each slab alone, for up to three pairs of endings. The values are those of the pair with the highest work of separation less the cost of its two cuts, which is the potential's less what the bare slabs gain in DFT.", "check_against_measurements": {"summary": "The works were compared with published values for 30 pairs. The 6 pairs of solid elements, whose values rest on estimated surface energies, were 0.27 J/m² off (root mean square), but the 24 of a metal on a carbide, nitride or boride, mostly measured as liquid drops and then raised by 28% (the median by which the solid metals' calculated surface energies exceed their liquids' measured surface tensions), were 1.3 J/m² too high on average, and their differences hardly beat predicting none (1.15 against 1.26 J/m²). The work functions of 41 faces, nearly all of elements, were 0.31 eV off, and 0.11 eV too low on average. Works between other compounds, and the distance, are unchecked. About a fifth of the library was added after this comparison: most of its magnets, ordered alloys and semimetals, every crystal of over 24 atoms, and those with Pr, Nd or a noble gas.", "properties": {"work of separation": {"bar": "missed, with an error in a change of 1.18 J/m², against a bar of 0.45 and 1.44 for predicting no change", "least_change_taken_as_resolved": "1.45 J/m²"}, "contact potential": {"bar": "missed, with an error in a change of 0.41 eV, against a bar of 0.30 and 0.82 for predicting no change", "least_change_taken_as_resolved": "0.45 eV"}}}, "warnings": ["MoO₂ is taken to have no magnetic order, and so has no spin here, whether or not r²SCAN would give it a moment.", "Nothing tests how far the two crystals would react in time, or whether this interface could be grown. Other faces, endings or oxygen contents can give very different values."], "substrate": {"formula": "MoO2", "space_group": "P2_1/c", "lattice_lengths_A": [5.534, 4.865, 5.636], "face": "(010)", "cells_in_the_ending": 1, "outer_planes_before_relaxing": "O₂, Mo₂ at 1.1 Å, O₂ at 2.1 Å, O₂ at 2.5 Å", "on_the_relaxed_bare_face": "each element's outermost atom lies at a depth of 0.0 Å for O and 1.3 Å for Mo", "bare_work_function_eV": 6.14}, "film": {"formula": "Ir", "space_group": "Fm-3m", "lattice_lengths_A": [3.833, 3.833, 3.833], "face": "(111)", "cells_in_the_ending": 1, "outer_planes_before_relaxing": "Ir, Ir at 2.2 Å", "note": "The lattice lengths are the unstrained crystal's, and the bare levels the strained film's.", "bare_work_function_eV": 5.57}, "fit": "4 cells of Ir(111) on 1 of MoO₂(010), with [1-10] along [100], in 27.0 Å² and 54 atoms; the film is strained by +4.0% and +1.8% in the plane and −1.3% along its normal", "values": {"work_of_separation_J_per_m2": 2.46, "shortest_distance_across_A": 2.0, "contact_potential_eV": -0.57}, "standard_errors": {}, "definitions": {"work_of_separation_J_per_m2": "The energy to part the interface into two relaxed slabs, with the film still strained.", "shortest_distance_across_A": "The shortest distance between an atom of the substrate and one of the film.", "contact_potential_eV": "The film's work function less the substrate's, on the bare faces that join."}, "search": ["the learned potential PET-MAD, with D3's dispersion, relaxed 32 placings, and has a work of separation of 1.93 J/m² for this one", "MoO₂ ends, before relaxing and in one cell of its face, in O₂, Mo₂ at 1.1 Å, O₂ at 2.1 Å, O₂ at 2.5 Å"], "other_endings": [], "bonding": "shortest distance across 2.00 Å (Ir–O, the film's atom first); contacts within 1.17 times their covalent radii and 0.7 Å of both atoms' shortest: Ir–O 7.4 per nm² at 2.00–2.01 Å, Ir–Mo 7.4 per nm² at 2.40–2.42 Å", "structure": {"cell_A": [[5.534, 0.0, 0.0], [-2.699, 4.871, 0.0], [0.0, 0.0, 38.4]], "symbols": "O O Mo Mo O O O O Mo Mo O O O O Mo Mo O O O O Mo Mo O O O O Mo Mo O O Ir Ir Ir Ir Ir Ir Ir Ir Ir Ir Ir Ir Ir Ir Ir Ir Ir Ir Ir Ir Ir Ir Ir Ir", "substrate_atoms": 30, "positions_from_the_learned_potential_A": [[0.16, 0.01, 6.99], [-0.85, 2.7, 7.28], [4.91, 1.09, 8.34], [-1.97, 3.77, 8.43], [3.24, 1.94, 9.2], [1.83, 4.24, 9.27], [0.45, 1.83, 9.66], [-0.8, 4.43, 9.73], [2.06, 1.38, 10.75], [0.75, 3.48, 10.81], [3.64, 0.44, 11.69], [2.39, 3.04, 11.81], [0.96, 0.59, 12.11], [-0.49, 2.87, 12.2], [4.86, 1.04, 13.16], [-2.03, 3.83, 13.23], [3.28, 1.97, 14.09], [1.82, 4.25, 14.17], [0.42, 1.82, 14.59], [-0.83, 4.4, 14.67], [2.1, 1.39, 15.57], [0.77, 3.49, 15.67], [3.66, 0.48, 16.43], [2.48, 3.07, 16.51], [1.02, 0.62, 17.11], [-0.42, 2.92, 17.15], [-0.6, 1.13, 18.15], [-2.01, 3.82, 18.17], [3.12, 1.86, 18.62], [1.63, 4.17, 18.63], [4.23, 0.86, 31.41], [2.85, 0.04, 29.29], [1.53, 4.09, 27.11], [4.27, 0.85, 24.91], [2.87, 0.04, 22.75], [1.46, 4.03, 20.63], [1.46, 0.86, 31.41], [0.08, 0.04, 29.29], [-1.24, 4.09, 27.11], [1.48, 0.83, 24.91], [0.11, 0.03, 22.72], [-1.21, 4.09, 20.46], [2.88, 3.3, 31.41], [1.5, 2.48, 29.29], [2.88, 1.66, 27.11], [2.92, 3.28, 24.91], [1.53, 2.46, 22.75], [2.85, 1.63, 20.61], [0.12, 3.3, 31.41], [-1.27, 2.48, 29.29], [0.11, 1.66, 27.11], [0.13, 3.27, 24.91], [-1.24, 2.46, 22.72], [0.13, 1.63, 20.43]], "relaxed_positions_A": [[0.16, 0.01, 6.99], [-0.85, 2.7, 7.28], [4.91, 1.09, 8.34], [-1.97, 3.77, 8.43], [3.24, 1.94, 9.2], [1.83, 4.24, 9.27], [0.45, 1.83, 9.66], [-0.8, 4.43, 9.73], [2.06, 1.38, 10.75], [0.75, 3.48, 10.81], [3.64, 0.44, 11.69], [2.39, 3.04, 11.81], [0.96, 0.59, 12.11], [-0.49, 2.87, 12.2], [4.86, 1.04, 13.16], [-2.03, 3.83, 13.23], [3.29, 1.97, 14.09], [1.83, 4.25, 14.19], [0.42, 1.82, 14.59], [-0.82, 4.41, 14.67], [2.11, 1.39, 15.58], [0.77, 3.49, 15.67], [3.67, 0.49, 16.43], [2.51, 3.07, 16.49], [1.03, 0.64, 17.13], [-0.42, 2.92, 17.14], [-0.59, 1.14, 18.15], [-1.98, 3.81, 18.17], [3.12, 1.85, 18.62], [1.64, 4.18, 18.6], [4.19, 0.87, 31.37], [2.81, 0.05, 29.25], [1.49, 4.11, 27.07], [4.23, 0.86, 24.89], [2.84, 0.04, 22.72], [1.46, 4.03, 20.6], [1.43, 0.87, 31.37], [0.04, 0.05, 29.25], [-1.28, 4.11, 27.07], [1.45, 0.84, 24.88], [0.06, 0.03, 22.69], [-1.23, 4.08, 20.43], [2.84, 3.31, 31.37], [1.46, 2.49, 29.25], [2.84, 1.67, 27.07], [2.88, 3.29, 24.89], [1.49, 2.46, 22.72], [2.85, 1.64, 20.58], [0.08, 3.31, 31.37], [-1.31, 2.49, 29.25], [0.07, 1.67, 27.07], [0.11, 3.28, 24.88], [-1.29, 2.46, 22.71], [0.12, 1.63, 20.41]], "largest_force_eV_per_A": 0.059}, "run_times": ["structure search with the learned potential PET-MAD and D3 (54 atoms): 106 s on 16 vCPUs (AMD EPYC).", "r²SCAN+rVV10 relaxation of a slab in our DFT code, 3 runs (24 to 54 atoms): 22 to 130 s each on 16 vCPUs (AMD EPYC).", "r²SCAN+rVV10 single point of a slab in our DFT code, 3 runs (24 to 54 atoms): 24 to 121 s each on 16 vCPUs (AMD EPYC)."]}